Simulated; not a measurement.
{"formula": "CaMgPtSn", "space_group": "Cmc2_1", "property": "plasma frequency and Fermi velocity", "method": {"name": "r²SCAN", "program": "The DFT code and BoltzTraP2 26.3.1", "known_error": "In our tests on 28 metals, its plasma frequencies missed the measured ones by 13% in the median and were mostly too high, most of all in the magnets Fe and FeSn, at 1.7 and 2.6 times the measured."}, "notes": ["BoltzTraP2 interpolated the bands from 3770 irreducible k-points. The sums over the Fermi surface are at 300 K, without spin–orbit coupling. The plasma frequency is Drude's, unscreened. All electrons are taken to have one mean free path λ, which isn't calculated. Correlations that make electrons heavier are left out."], "structure": {"cell": {"a": 4.422, "b": 10.315, "c": 7.779}, "sites": [["Ca", "4a", 0, 0.0629, 0], ["Mg", "4a", 0, 0.3412, 0.1944], ["Pt", "4a", 0, 0.2212, 0.5044], ["Sn", "4a", 0, 0.3571, 0.8038]], "relaxed_in": "r²SCAN", "starting_structure": "a calculated one from the Open Quantum Materials Database"}, "values": {"plasma_frequency_eV": 3.85, "rms_fermi_velocity_1e5_m_per_s": 5.96, "resistivity_times_mean_free_path_1e-16_ohm_m2": 21.3, "lowest_plasma_frequency_eV": 3.37, "highest_plasma_frequency_eV": 4.17, "resistivity_times_mean_free_path_along_best_axis_1e-16_ohm_m2": 18.4, "resistivity_times_mean_free_path_along_worst_axis_1e-16_ohm_m2": 25.0}, "ground_state": {"method": "r²SCAN", "program": "dft", "energy_above_hull_meV_per_atom": 0, "magnetic_order": "none"}, "notes_on_the_results": {"notes": ["The plasma frequency is 4.17 eV along c, 3.95 along a and 3.37 along b, with a root mean square of 3.85. On their own k-mesh, these sums have 0.35 states per eV and atom at the Fermi level.", "The resistivity times λ is 18.4 × 10⁻¹⁶ Ω m² along c, 21.4 along a and 25.0 along b, with a harmonic mean of 21.3."]}, "run_times": {"this_property": ["r²SCAN single point with band energies (8 atoms, 240 k-points, bands at 90 k-points): 28 s on 4 vCPUs (AMD EPYC).", "r²SCAN single point with band energies, 9 runs (8 atoms, 240 k-points): from 22 s (bands at 228 k-points) to 82 s (bands at 1,885 k-points) on 16 vCPUs (AMD EPYC), summing to 6.6 min.", "BoltzTraP2, band interpolation and Boltzmann transport, 4 runs (8 atoms, 5 bands): from 6 s (90 irreducible k-points) to 14 s (1,400 irreducible k-points) on 4 vCPUs (AMD EPYC), summing to 35 s.", "BoltzTraP2, band interpolation and Boltzmann transport (8 atoms, 5 bands, 3,770 irreducible k-points): 47 s on 32 vCPUs (Intel Xeon).", "Together these used 2.2 vCPU-hours."]}}